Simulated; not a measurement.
{"property": "adsorption energy", "adsorbate": "Al(OMe)3", "adsorbate_name": "trimethoxoaluminium", "adsorbate_formula": "C3H9AlO3", "surface": "α-cristobalite SiO₂(101) with 4.9 single silanols per nm²", "series": ["Adsorption of compounds of Al on α-cristobalite SiO₂(101) with 4.9 single silanols per nm², changing the ligands", "Adsorption of the compounds M(OMe)3 on α-cristobalite SiO₂(101) with 4.9 single silanols per nm², changing the central atom M", "Adsorption of Al(OMe)3 on the metals, nitrides and oxides that meet in selective deposition, changing the surface"], "definition": "The energy of the slab with one adsorbate, less those of the relaxed clean slab and the free adsorbate, so that a negative one means binding. It has no zero-point, thermal or spin–orbit term.", "method": "Plane-wave PAW DFT, with a dipole correction and Gaussian smearing of 0.01 eV, extrapolated to none. r²SCAN+rVV10 relaxed the slabs at a cutoff of 570 eV with the Γ point. rev-vdW-DF2, RPBE-D3, HSE06-D3 and ωB97M-V are self-consistent single points on those structures, at 510 eV (570 for ωB97M-V). D3 is the dftd3 library's, with zero damping for RPBE and Becke–Johnson damping for HSE06. The free adsorbate is in a box, at Γ, relaxed from a conformer that the learned potential OrbMol chose. The DFT code's cutoffs are the middle of a smooth edge, and its single points have its search for lower electronic states. The slab's runs have no spin, and that with the adsorbate was tested for a magnetic state.", "slab": "The slab was cut from the bulk crystal, with two sheets of tetrahedra. Its lowest layers are held at the bulk's places, and their cut bonds are capped with H. Its top was annealed with the learned potential PET-MAD-S 1.6, and r²SCAN+rVV10 then chose among several forms. Its cell has 64 O, 32 Si and 16 H, and one adsorbate on one side, which is 0.61 per nm².", "search": "The learned potential PET-MAD with D3 and another learned potential proposed poses from 240 starts and 48 further moves. DFT took a few steps in 10 trials, and went on to relax 4. The search was for the whole molecule, and didn't look for its reactions, whose products may lie much lower. Starts were put in contact, so a barrier may lie between the gas and a structure here.", "known_errors": "Against 14 measured energies of small molecules on hydroxylated silica, r²SCAN+rVV10 failed our check. It missed them by 0.51 eV on average (95% of their mean), mostly binding too strongly, and changes between like cases by 0.30 eV (326%). The other methods' errors in the energies were 83% in rev-vdW-DF2, 78% in RPBE-D3, 101% in HSE06-D3 and 93% in ωB97M-V. All but one of those cases set a powder against the best site of a small patch of glass, which has deep hollows and strained Si. They leave out additions across a Si–O bond, by a rule made after the first results. On quartz, the one crystal, r²SCAN+rVV10's error was 5%. None of those adsorbates had Al. In 76 adsorptions of molecules on silicon and, less often, its oxide and nitride, mostly weak ones, the mean differences from our values corrected to CCSD(T) were 8% (0.05 eV) for r²SCAN+rVV10, 10% for rev-vdW-DF2, 12% for ωB97M-V, 15% for RPBE-D3 and 17% for HSE06-D3. In 70 random cases, two searches that were at least as thorough as this one differed by over 0.05 eV in five (by up to 1.2 eV, or about 50%), and in a sixth only one of them found a minimum with the molecule whole. So a lower structure is missed in a few per cent or more. In 25 cases, 1.3 to 2 times the area moved the energy by 0.02 eV on average (1%), and 0.19 at most. In 27 cases on nine crystalline faces, a slab half as thick again moved it by 0.01 eV on average (1%) and 0.08 at most, but on rutile TiO₂(110) the thickness moved it by up to 0.3 eV (12%).", "notes": ["The energies count from a single molecule, but its vapour can be largely dimers or larger clusters, from which it would bind less strongly."], "adsorption_energy_eV": {"r²SCAN+rVV10": -1.94, "rev-vdW-DF2": -1.75, "RPBE-D3": -1.58, "HSE06-D3": -1.94, "ωB97M-V": -1.86}, "agreement": "The 5 functionals agree on the sign. They span 0.36 eV, or 19% of r²SCAN+rVV10's value.", "log10_of_the_desorption_rate_per_s": {"about": "Only an estimate, which takes the binding energy for the barrier. Its prefactor of 1e16 per second is assumed, and could be off by two or three powers of ten. Each 0.1 eV of error in the energy is about another, and r²SCAN+rVV10 mostly binds too strongly, so the true rate is probably higher, and may lie outside the range. A reaction may come first.", "150 °C": {"r²SCAN+rVV10": -7, "range_over_the_functionals": [-7, -3]}, "300 °C": {"r²SCAN+rVV10": -1, "range_over_the_functionals": [-1, 2]}}, "in_r²SCAN+rVV10": {"geometry": {"about": "A bond here is a distance within 0.4 Å of the sum of two covalent radii, or 0.3 Å with H.", "binding": "Its Al is bonded to 1 O of the surface. It accepts 2 hydrogen bonds.", "bonds_to_the_surface": {"adsorbate Al (which had bonds to 3 O) to surface O (which had bonds to 1 H and 1 Si)": {"ang": [1.93], "bond_index_ICOBI": [0.36]}}, "hydrogen_bonds_ang": [{"surface O–H···O": 1.55}, {"surface O–H···O": 1.75}], "height_of_its_lowest_O_over_the_outermost_O_ang": 1.11, "its_most_changed_bonds_free_and_adsorbed_ang": {"Al–O": [[1.678, 1.728], [1.679, 1.722], [1.678, 1.691]], "C–O": [[1.409, 1.422], [1.409, 1.418], [1.409, 1.402]]}, "angles_free_and_adsorbed_deg": {"at its bonded Al": [[119.9, 120.0, 120.0], [111.2, 114.4, 121.1]]}, "largest_move_in_the_slab_but_for_H_ang": {"O": 0.36}, "shortest_distance_to_its_periodic_images_ang": 6.62}, "parts_of_the_energy_eV": {"straining_the_slab": 0.41, "straining_the_adsorbate": 0.5, "joining_the_two_in_those_shapes": -2.85}, "rVV10's_term_within_the_whole_eV": -0.33, "bader_charges_e": {"net_on_the_adsorbate's_atoms": 0.08, "at_its_closest_bonds_before_and_after": {"adsorbate Al (which had bonds to 3 O)": [2.55, 2.58], "surface O (which had bonds to 1 H and 1 Si)": [-1.45, -1.51]}}, "dipole_of_the_free_adsorbate_debye": 0.01, "shift_of_the_vacuum_level_on_adsorption_eV": 0.0, "other_relaxed_structures": [{"binding": "Its Al is bonded to 2 O of the surface; 1 of its O is bonded to 1 Si of the surface. It accepts 1 hydrogen bond.", "closest_bonds": ["adsorbate Al (which had bonds to 3 O) to surface O (which had bonds to 1 H and 1 Si), 1.81 Å", "adsorbate O (which had bonds to 1 C and 1 Al) to surface Si (which had bonds to 4 O), 1.74 Å"], "energy_from_the_same_zero_eV": -1.78}], "structure": {"about": "In Å, from the slab's nearest atom, with z along the outward normal.", "cell_ang": [[12.857, 0.0, 0.0], [-2.052, 12.692, 0.0], [0.0, 0.0, 29.0]], "adsorbate": ["Al 2.27 0.96 1.14", "C 2.49 3.71 0.83", "O 1.70 2.53 0.69", "H 3.28 3.58 1.58", "H 2.96 3.96 -0.13", "H 1.86 4.54 1.13", "C 4.79 1.07 2.47", "O 3.42 0.76 2.36", "H 4.94 2.00 3.03", "H 5.27 1.19 1.49", "H 5.31 0.27 3.00", "C 0.87 -1.38 1.94", "O 0.97 -0.17 1.20", "H 0.92 -2.24 1.26", "H -0.08 -1.41 2.47", "H 1.68 -1.46 2.67"], "nearest_atoms_of_the_slab": ["H 0.00 0.00 0.00", "H 0.18 3.14 0.05", "O 3.19 0.39 -0.45", "H 3.30 -0.58 -0.50", "O -0.55 0.24 -0.81", "O -0.55 3.67 -0.35", "O 3.47 5.55 -2.47", "O 0.95 5.37 -1.76", "O 4.69 2.14 -1.78", "O 2.10 2.00 -2.24", "Si 3.42 1.18 -1.93", "O 3.54 -2.80 -0.82", "Si 5.02 5.90 -2.23", "Si 1.99 6.16 -2.71", "O 5.25 6.59 -0.77", "O 0.40 -1.82 -2.27", "Si -0.30 4.34 -1.79", "O 5.83 4.51 -2.31", "Si -0.50 -0.46 -2.23"]}}, "orbital_levels_from_the_vacuum_eV": {"about": "A thin slab's edges differ from a thick crystal's, and may be those of either face. An empty level within 1.2 eV of the vacuum is left out.", "r²SCAN+rVV10": {"clean_slab_over_the_whole_zone": {"highest_filled": -8.31, "lowest_empty": -1.59}, "free_adsorbate": {"highest_filled": -6.68}, "with_the_adsorbate_on_the_mesh": {"highest_filled": -6.55, "lowest_empty": -1.6, "shares_of_those_on_the_adsorbate": [0.99, 0.08]}}, "HSE06": {"clean_slab_over_the_whole_zone": {"highest_filled": -9.17, "lowest_empty": -1.4}, "free_adsorbate": {"highest_filled": -7.54}, "with_the_adsorbate_on_the_mesh": {"highest_filled": -7.41, "lowest_empty": -1.4, "shares_of_those_on_the_adsorbate": [0.99, 0.13]}}}, "runs_below": "They are those on the slab with its adsorbate, and any that ran out of memory. The references' had like inputs, and are left out with their warnings. The first steps were stopped after six on purpose, which the DFT code can call a failure.", "run_times": ["relaxations with a learned potential, and not DFT (128 atoms): 53 s on one shared H100.", "search for poses with the learned potential PET-MAD-S 1.6.0 and D3 (128 atoms): 2,002 s on 16 vCPUs (AMD EPYC).", "r²SCAN+rVV10 first steps from several poses in the DFT code, 3 runs (128 atoms): 427 to 830 s each on 8 vCPUs (Intel Xeon).", "r²SCAN+rVV10 relaxation, 4 runs (128 atoms): 52 to 367 s each on 8 vCPUs (AMD EPYC, Intel Xeon).", "r²SCAN+rVV10 single point, 2 runs (128 atoms): 143 to 320 s each on 8 vCPUs (AMD EPYC).", "run in the DFT code that needed more memory: 112 s on 8 vCPUs (AMD EPYC).", "r²SCAN+rVV10 single point (128 atoms): 91 s on 16 vCPUs (AMD EPYC).", "rev-vdW-DF2 and RPBE single points (128 atoms): 62 s on 8 vCPUs (AMD EPYC).", "HSE06 single point (128 atoms): 15 s on one H200.", "ωB97M-V single point (128 atoms): 21 s on one H200."]}